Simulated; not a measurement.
{"formula": "BiSb3Te6", "space_group": "Cm", "property": "point defect", "of": {"defect": "interstitial Te"}, "method": {"name": "HSE06 supercell at one k-point, with the atoms held where r²SCAN+rVV10 left them after a search in PBEsol, and corrected for its size", "program": "VASP 6.6.1, with our DFT code for the band gap and the permittivities, our DFT code for the step to the valence-band top, and pydefect 0.10.1 for the correction", "known_error": "This sort of defect wasn't checked systematically, but donors' levels deeper than 0.1 eV were 0.3 eV from measured ones on average, and anion vacancies' 0.5 eV. Any check of this hybrid's levels against measurement, here or in the notes, used r²SCAN's step from the supercell's highest filled level to the valence-band top. None was repeated with the hybrid's own step, which is used here. That step is calculated in our DFT code, and is taken to be the same in VASP. At its one k-point the perfect supercell has relaxed to a structure that differs by 0.06 Å (root mean square) from the crystal's own cell. The band edges are that cell's, and the supercell's may differ, so the levels' places in the gap are less sure."}, "notes": ["Each charge's spin was chosen in PBEsol, at a k-point that splits degenerate levels, so a higher one may be the true one. Only its likeliest places were calculated, so a lower one may have been missed. Only the nearest neighbours are listed, so longer bonds may be left out.", "The remaining notes are on the crystal's structure and ground state.", "The ground state's two gaps alone don't show whether spin–orbit coupling has inverted the bands.", "Without spin–orbit coupling, the gap in r²SCAN+rVV10 of a compound of Pb, Bi or Po can be far wider than the real one, as it is in PbTe and Bi₂Te₃.", "With spin–orbit coupling a gap in r²SCAN+rVV10 is usually too narrow, unless the bands are inverted, so it needn't be nearer the real one than the gap without."], "caution": "Some of these results are doubtful; see the notes after them.", "structure": {"cell": {"a": 20.88, "b": 4.313, "c": 7.473, "beta": 96.87}, "sites": [["Bi", "2a", 0, 0, 0], ["Sb", "2a", 0.1931, 0, 0.3981], ["Sb", "2a", 0.4961, 0, 0.5022], ["Sb", "2a", 0.6881, 0, 0.8981], ["Te", "2a", 0.095, 0, 0.6962], ["Te", "2a", 0.2715, 0, 0.0896], ["Te", "2a", 0.4147, 0, 0.7988], ["Te", "2a", 0.5965, 0, 0.2028], ["Te", "2a", 0.7718, 0, 0.5937], ["Te", "2a", 0.9153, 0, 0.3132]], "relaxed_in": "r²SCAN+rVV10", "starting_structure": "a calculated one from the Alexandria database"}, "values": {"host_band_gap_eV": 0.52, "stable_charges": [4, 2, 1, 0], "further_charges_may_be_stable": true, "transition_levels": [{"charges": "+4/+2", "above_valence_band_eV": 0.05, "below_conduction_band_eV": 0.46}, {"charges": "+2/+1", "above_valence_band_eV": 0.1, "below_conduction_band_eV": 0.42}, {"charges": "+1/0", "above_valence_band_eV": 0.26, "below_conduction_band_eV": 0.26}]}, "ground_state": {"method": "r²SCAN+rVV10", "program": "our DFT code", "energy_above_hull_meV_per_atom": 0, "magnetic_order": "none"}, "notes_on_the_results": {"notes": ["Charges from +4 to −2 were calculated, in a supercell of 50 atoms whose images lie 11.4 Å apart. There, at one mean-value k-point, away from Γ, VASP relaxed 25 defect structures with PBEsol, and then, with r²SCAN+rVV10, the best at each charge that the defect held. A relaxation stops, often at its first step in the second functional, once it is predicted to gain under 4 meV more in the first or 8 meV in the second, and that gain is counted. One that runs out of steps may have up to 50 meV left. The size correction (after Kumagai and Oba) uses a static permittivity of 24 to 196 by axis, from our DFT code's perturbation theory with r²SCAN. That functional gives this crystal a direct gap of only 0.38 eV, so the permittivity is a rough one, from a coarse k-mesh that avoids the points of high symmetry.", "VASP then ran HSE06 on six of the defect's structures and on the perfect cell, with the atoms held. Those are the states that were stable in r²SCAN or might become so, and the hybrid hasn't tested any other charge. The valence-band top is the perfect cell's highest level, moved by HSE06's own step from its k-point to the true top, and the gap of 0.5 eV is HSE06's by our DFT code. These values leave out spin–orbit coupling, which narrows the ground state's gap by 0.29 eV. The step from the perfect cell's highest filled level to the valence-band top is 0.43 eV, by two HSE06 runs in our DFT code on r²SCAN+rVV10's structures: the perfect supercell at its one k-point, and the crystal's own cell on a k-mesh. Having only one k-point shifts that level, usually downwards through the exact exchange, and counting the step from it cancels that error.", "As the Fermi level rises through the gap, the defect's charge goes from +4 to +2, then +1, then 0. (+4/+2) lies 0.05 eV above the valence-band top and 0.46 eV below the conduction-band bottom. It takes more than one electron at once (negative U), and there the charge +3 lies 0.15 eV higher. (+2/+1) lies 0.10 eV above the valence-band top and 0.42 eV below the conduction-band bottom. (+1/0) lies 0.26 eV above the valence-band top and 0.26 eV below the conduction-band bottom. No negative state was found to be stable in the gap (though the crossing (0/−2) lies only 0.20 eV inside the conduction band).", "At a charge of 0, it has 3 Te at 2.75 to 3.13 Å and 1 Bi at 2.86 Å, and one Te atom has moved 1.1 Å away from it. At a charge of +1, with one unpaired electron and 38% of the atoms' spin on one Te, it has 3 Te at 2.70 to 3.20 Å and 1 Sb at 2.89 Å, and one Te atom has moved 1.1 Å away from it. At a charge of +2, it has 5 Te at 2.73 to 3.31 Å and 1 Sb at 3.01 Å, and one Te atom has moved 0.9 Å away from it. At a charge of +4, it has 6 Te at 2.97 to 3.03 Å, 1 Bi at 3.55 Å and 1 Sb at 3.56 Å.", "That near the valence-band top, and at so high a charge, (+4/+2) and (+2/+1) may not lie in the gap at all, given the error of the correction for the cell's size. The search stops at a charge of +4, though the defect has more electrons to lose. So a level may be missing where the Fermi level is low.", "The charge +1 is stable by only 0.08 eV, which is within this method's error, so it may not be stable at all."]}, "run_times": {"this_property": ["Our DFT code, r²SCAN single point, 2 runs (10 atoms): 8 s (36 k-points) and 26 s (135 k-points) on 4 vCPUs (AMD EPYC).", "Our DFT code, r²SCAN single point with band energies (10 atoms, 80 k-points, bands at 130 k-points): 25 s on 16 vCPUs (AMD EPYC).", "Our DFT code, r²SCAN single point with band energies, 3 runs (10 atoms): from 19 s (64 k-points, bands at 4 k-points) to 23 s (80 k-points, bands at 5 k-points) on 4 vCPUs (AMD EPYC), summing to 63 s.", "Our DFT code, HSE06 single point with band energies (10 atoms, 64 k-points, bands at 6 k-points): 6.8 min on 16 vCPUs (AMD EPYC).", "Our DFT code, r²SCAN DFPT permittivity and Born charges with their ground state (10 atoms, 25 k-points): 2.1 min on 16 vCPUs (AMD EPYC).", "Our DFT code, r²SCAN DFPT Γ-point phonons with their ground state (10 atoms, 25 k-points): 9.8 min on 16 vCPUs (AMD EPYC).", "pydefect, finite-size charge corrections, 30 runs: 2 to 4 s each on 4 vCPUs, summing to 86 s.", "Our DFT code, HSE06 single point of the perfect supercell for the step to the valence-band top (50 atoms, 1 k-point): 17 s on 16 vCPUs (Intel Xeon).", "Our DFT code, HSE06 single point with band edges for the step to the valence-band top (10 atoms, 72 k-points): 25 s on 16 vCPUs (Intel Xeon).", "Its runs, timed or not, include those on the perfect crystal, and the semilocal search for the defect's structures."]}}